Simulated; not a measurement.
{"formula": "Sc3Pd4Zn4", "space_group": "Immm", "property": "orbital make-up of the electronic states", "method": {"name": "r²SCAN, with Löwdin's projections of the states", "program": "our DFT code", "known_error": "In our tests on 61 crystals, our DFT code and VASP agreed within 0.05 eV on a centre and 1 point on a share nine times in ten, but another choice of orbitals often changes a share by 10 to 60% of itself, and typically moves a centre by 0.1 eV, or by 0.3 for an early metal's d and 0.7 for a metal's p."}, "notes": ["Our DFT code projects the states on free atoms' orbitals, made orthogonal by Löwdin's method, and our own script averages over energy, so counts and shares are approximate.", "A shell's centre is the mean energy of the middle 80% of its filled states, over all its element's atoms, and its marks are the means around their 10% and 90% points. Its count includes its share of the bonds, so a formally empty shell has one too.", "In our tests against measurement (in arXiv:1505.05245 and arXiv:2007.11150), r²SCAN put the d states of Zn and Cd 1.6 to 3.2 eV too high.", "Energies are from the Fermi level, and states are counted down to −12 eV, or −17 for Sc 3d and Zn 3d. A shell may have gaps between its marks, so its centre is a mean and needn't be a level. Weight in a distant band can pull a mark far out, and the centre too.", "Densities of states are of both spins, and are converged to about 5%, except beside narrow peaks and in dips. Those at the Fermi level are averaged over about 0.1 eV, so beside a steep edge they take in its tail.", "The d shell of Sc is wide enough to take in part of the neighbours' states, so its weight in the filled states and at the Fermi level can be too high."], "caution": "Some of these results are doubtful; see the notes after them.", "values": {"filled_shells": {"Sc 3d": {"electrons_per_atom": 1.8, "centre_eV": -2.15, "lower_mark_eV": -5.0, "upper_mark_eV": -0.2}, "Pd 4d": {"electrons_per_atom": 9.5, "centre_eV": -3.51, "lower_mark_eV": -4.9, "upper_mark_eV": -2.5}, "Zn 3d": {"electrons_per_atom": 10.0, "centre_eV": -7.41, "lower_mark_eV": -7.7, "upper_mark_eV": -6.8}}, "states_at_the_fermi_level_per_eV_per_atom": 0.51, "mean_states_per_eV_per_atom_in_ranges_from_the_fermi_level": {"−1.5 to 0 eV": 0.4, "−0.3 to 0 eV": 0.49, "0 to 0.3 eV": 0.53, "0 to 1.5 eV": 0.71}, "shares_at_the_fermi_level_percent": {"Sc 3d": 50, "Pd 4d": 9, "Zn 3d": 1, "the rest": 41}, "states_at_the_fermi_level_per_eV_per_atom_of_its_element": {"Sc 3d": 0.94, "Pd 4d": 0.12, "Zn 3d": 0.008}}, "structure": {"cell": {"a": 3.687, "b": 7.456, "c": 13.749}, "sites": [["Sc", "2a", 0, 0, 0], ["Sc", "4j", 0.5, 0, 0.3783], ["Pd", "4h", 0, 0.1905, 0.5], ["Pd", "4i", 0, 0, 0.2221], ["Zn", "8l", 0, 0.2935, 0.3271]], "relaxed_in": "r²SCAN", "starting_structure": "a calculated one from the Alexandria database"}, "ground_state": {"method": "r²SCAN", "program": "our DFT code", "energy_above_hull_meV_per_atom": 101, "magnetic_order": "none"}, "notes_on_the_results": {"notes": ["Within 1.5 eV of the Fermi level the density of states, per eV and atom and averaged over about 0.1 eV, is highest (0.89) at +1.05 eV. Within 1.5 eV of the Fermi level it is lowest (0.28) at −1.25 eV.", "The rest of the states lies in shells that aren't named, such as most elements' outer s, or in no orbital, as between the atoms. At the Fermi level it is so large that the named shells are a poor description. Most metals' empty p shells aren't projected on, so their neighbours' counts and shares take in part of that weight."]}, "run_times": {"this_property": ["Our DFT code, r²SCAN single point with density of states (11 atoms, 10×10×10 k-mesh, 18×18×18 k-mesh for the density of states): 93 s on 16 vCPUs (Intel Xeon)."]}}